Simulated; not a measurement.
{"formula": "ZnGaSn", "space_group": "F-43m", "property": "plasma frequency and Fermi velocity", "method": {"name": "r²SCAN", "program": "The DFT code and BoltzTraP2 26.3.1", "known_error": "In our tests on 28 metals, its plasma frequencies missed the measured ones by 13% in the median and were mostly too high, most of all in the magnets Fe and FeSn, at 1.7 and 2.6 times the measured."}, "notes": ["BoltzTraP2 interpolated the bands from 680 irreducible k-points. The sums over the Fermi surface are at 300 K, without spin–orbit coupling. The plasma frequency is Drude's, unscreened. All electrons are taken to have one mean free path λ, which isn't calculated. Correlations that make electrons heavier are left out.", "The remaining notes are on the crystal's structure and ground state.", "r²SCAN puts grey tin, the reference for Sn, about 0.1 eV per atom too far below white tin, the metal (against the real difference in Mehl et al., arXiv:2010.07168). So a metal's formation energy can be about 0.1 eV too high for each Sn atom, as our fit to measured intermetallics also finds, with a wide scatter. That changes its energy above the hull only where elemental Sn is a competing phase."], "values": {"plasma_frequency_eV": 9.65, "rms_fermi_velocity_1e5_m_per_s": 14.4, "resistivity_times_mean_free_path_1e-16_ohm_m2": 7.79}, "structure": {"cell": {"a": 6.36}, "sites": [["Zn", "4a", 0, 0, 0], ["Ga", "4c", 0.25, 0.25, 0.25], ["Sn", "4d", 0.75, 0.75, 0.75]], "relaxed_in": "r²SCAN", "starting_structure": "a calculated one from the Alexandria database"}, "ground_state": {"method": "r²SCAN", "program": "dft", "energy_above_hull_meV_per_atom": 118, "magnetic_order": "none"}, "notes_on_the_results": {"notes": ["On their own k-mesh, these sums have 0.37 states per eV and atom at the Fermi level."]}, "run_times": {"this_property": ["r²SCAN single point with band energies, 7 runs (3 atoms, 9×9×9 k-mesh): from 7 s (bands at 56 k-points) to 15 s (bands at 320 k-points) on 4 vCPUs, summing to 79 s.", "BoltzTraP2, band interpolation and Boltzmann transport, 4 runs (3 atoms, 3 bands): from 6 s (56 irreducible k-points) to 12 s (680 irreducible k-points) on 4 vCPUs (AMD EPYC), summing to 34 s.", "Together these used 7.5 vCPU-minutes."]}}